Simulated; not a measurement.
{"formula": "Sc6Sb2Te3Se", "space_group": "C2/m", "property": "orbital make-up of the electronic states", "method": {"name": "r²SCAN, with Löwdin's projections of the states", "program": "our DFT code", "known_error": "In our tests on 61 crystals, our DFT code and VASP agreed within 0.05 eV on a centre and 1 point on a share nine times in ten, but another choice of orbitals often changes a share by 10 to 60% of itself, and typically moves a centre by 0.1 eV, or by 0.3 for an early metal's d and 0.7 for a metal's p."}, "notes": ["Our DFT code projects the states on free atoms' orbitals, made orthogonal by Löwdin's method, and our own script averages over energy, so counts and shares are approximate.", "A shell's centre is the mean energy of the middle 80% of its filled states, over all its element's atoms, and its marks are the means around their 10% and 90% points. Its count includes its share of the bonds, so a formally empty shell has one too.", "Energies are from the Fermi level, and states are counted down to −17 eV. A shell may have gaps between its marks, so its centre is a mean and needn't be a level. Weight in a distant band can pull a mark far out, and the centre too.", "Densities of states are of both spins, and are converged to about 5%, except beside narrow peaks and in dips. Those at the Fermi level are averaged over about 0.1 eV, so beside a steep edge they take in its tail.", "The rest of the states lies in shells that aren't named, such as most elements' outer s, or in no orbital, as between the atoms. Most metals' empty p shells aren't projected on, so their neighbours' counts and shares take in part of that weight.", "The d shell of Sc is wide enough to take in part of the neighbours' states, so its weight in the filled states and at the Fermi level can be too high.", "These states are calculated without spin–orbit coupling, which would split Sb 5p, Se 4p and Te 5p."], "structure": {"cell": {"a": 18.011, "b": 4.103, "c": 8.245, "beta": 103.62}, "sites": [["Sc", "4i", 0.1532, 0, 0.5825], ["Sc", "4i", 0.1671, 0, 0.0744], ["Sc", "4i", 0.4983, 0, 0.278], ["Sb", "4i", 0.3333, 0, 0.1688], ["Te", "2a", 0, 0, 0], ["Te", "4i", 0.3313, 0, 0.665], ["Se", "2c", 0, 0, 0.5]], "relaxed_in": "r²SCAN", "starting_structure": "a calculated one from the Alexandria database"}, "values": {"filled_shells": {"Sc 3d": {"electrons_per_atom": 1.9, "centre_eV": -2.8, "lower_mark_eV": -7.3, "upper_mark_eV": -0.3}, "Sb 5s": {"electrons_per_atom": 1.6, "centre_eV": -10.15, "lower_mark_eV": -10.6, "upper_mark_eV": -8.9}, "Sb 5p": {"electrons_per_atom": 4.0, "centre_eV": -3.19, "lower_mark_eV": -5.2, "upper_mark_eV": -2.1}, "Te 5s": {"electrons_per_atom": 1.7, "centre_eV": -12.62, "lower_mark_eV": -13.1, "upper_mark_eV": -11.7}, "Te 5p": {"electrons_per_atom": 4.7, "centre_eV": -4.24, "lower_mark_eV": -5.7, "upper_mark_eV": -2.8}, "Se 4p": {"electrons_per_atom": 4.7, "centre_eV": -5.38, "lower_mark_eV": -6.2, "upper_mark_eV": -4.1}}, "states_at_the_fermi_level_per_eV_per_atom": 0.48, "mean_states_per_eV_per_atom_in_ranges_from_the_fermi_level": {"−1.5 to 0 eV": 0.23, "−0.3 to 0 eV": 0.41, "0 to 0.3 eV": 0.61, "0 to 1.5 eV": 1.51}, "shares_at_the_fermi_level_percent": {"Sc 3d": 89, "Te 5p": 3, "Sb 5p": 2, "the rest": 6}, "states_at_the_fermi_level_per_eV_per_atom_of_its_element": {"Sc 3d": 0.85, "Sb 5s": 0.005, "Sb 5p": 0.05, "Te 5s": 0.003, "Te 5p": 0.057, "Se 4p": 0.025}}, "ground_state": {"method": "r²SCAN", "program": "our DFT code", "energy_above_hull_meV_per_atom": 49, "magnetic_order": "none"}, "notes_on_the_results": {"notes": ["Within 1.5 eV of the Fermi level the density of states, per eV and atom and averaged over about 0.1 eV, is highest (2.89) at the upper end of that range. Within 1.5 eV of the Fermi level it is lowest (0.051) at −1.35 eV."]}, "run_times": {"this_property": ["Our DFT code, r²SCAN single point with density of states (12 atoms, 405 k-points, 2,312-point k-mesh for the density of states): 98 s on 16 vCPUs (AMD EPYC)."]}}